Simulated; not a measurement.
{"material": "amorphous As₄₉Ge₂₁Te₂₀S₁₀", "nominal_atomic_percent": {"As": 49.0, "Ge": 21.0, "S": 10.0, "Te": 20.0}, "how_its_cells_were_made": "A learned potential (a NEP) cooled 6 melts of about 100 atoms (starting temperature 1200 K) at 0.7 K/ps, under 0.3 GPa, and another, PET-MAD, annealed them. VASP, in r²SCAN+rVV10 without spin, then relaxed each glass's atoms and volume at 0 K. The melts were cooled under a load, which was chosen to bring six trial glasses near their measured densities. So fast a quench leaves more disorder than a real glass has, and the composition may really crystallise or unmix.", "cells": 6, "density": {"method": "The volume that VASP's r²SCAN+rVV10 gave after the learned potential's quench.", "known_error": "It was about 4% under the measured density in 32 chalcogenide glasses and films.", "g_per_cm3": 4.83}, "thermal_conductivity": {"method": "Calculated by the harmonic theory of Allen and Feldman, in r²SCAN+rVV10 without spin, by our plane-wave PAW DFT code. That relaxed each cell's atoms again at its volume, to 0.003 eV/Å, and found its force constants by perturbation theory, at 300 eV and Γ. They were interpolated to 4×4×4 wavevectors, with the long-ranged forces of the Born charges. Those forces are left out in cells 1, 2 and 3, and the levels there are smeared by 0.05 eV. A mode's diffusivity sums its couplings to the others by the heat flux, and we gave that sum's delta function a Gaussian's standard deviation of 0.43 to 0.47 meV, which is four spacings of the lower half of the modes. The modes have Bose–Einstein statistics, and the structure is frozen at every temperature. Anharmonicity, the long free paths of sound waves, any electrons' heat and a film's interfaces are left out.", "known_error": "It usually reads low, and it failed its check on changes. For about 35 chalcogenide glasses and films at room temperature, it gave a median of about 0.75 of the measured value, and 0.6 to 1.15 for eight in ten. Most bulk selenides read about 0.7, as did Ge₂Sb₂Te₅, the best-measured film, while one laboratory's films and two Te-rich glasses mostly read high. It followed the changes among bulk Ge–Ga–Se glasses, but among like tellurides it did worse than assuming none. Other temperatures are unchecked, and many such glasses soften or crystallise below 600 K.", "numerical_tests": "In tests on about ten chalcogenide cells, another k-point moved the value at 300 K by up to 4%, and the recommended 500 eV by about 1% at most. Leaving out the Born charges' forces lowered it by 2 to 6%. VASP's force constants, with our own sum, gave 7% more in one cell. Twice the atoms moved GeSe₂'s by −1 ± 3%.", "at_300_k_w_per_m_k": 0.159, "its_standard_error_over_the_cells": 0.004, "by_cell_at_300_k_w_per_m_k": {"1": 0.169, "2": 0.155, "3": 0.152, "4": 0.173, "5": 0.149, "6": 0.155}, "thermal_diffusivity_at_300_k_mm2_per_s": 0.112, "by_temperature_w_per_m_k": {"100 K": 0.143, "150 K": 0.152, "200 K": 0.156, "250 K": 0.158, "300 K": 0.159, "400 K": 0.16, "500 K": 0.16, "600 K": 0.161}, "notes_on_the_results": {"cautions": ["Cell 3: Its response to a field was very uneven, or off by over 10% by the program's estimate, so it was run again without the field."]}}, "minimum_thermal_conductivity": {"method": "Cahill and Pohl's formula, for comparison, with the speeds of sound from Voigt's averages of VASP's r²SCAN+rVV10 elastic constants. For those a learned potential proposed how the ions follow a strain.", "known_error": "It reads high. For about 35 chalcogenides, the value at 300 K was a median 1.3 times the measured one, and 1.1 to 2.1 for eight in ten. Such cells' Young's moduli average about 14% under the measured ones, so the speeds are probably a little low.", "longitudinal_and_transverse_speeds_km_per_s": [2.73, 1.5], "at_300_k_w_per_m_k": 0.34, "at_high_temperature_w_per_m_k": 0.35}, "thermodynamics": {"method": "Our harmonic sums over the same r²SCAN+rVV10 modes of our DFT code, at constant volume.", "known_error": "They weren't checked against measurements. They leave out anharmonicity, expansion, the glass transition and the configurational entropy.", "heat_capacity_j_per_g_k": {"100 K": 0.208, "150 K": 0.252, "200 K": 0.274, "250 K": 0.285, "300 K": 0.292, "400 K": 0.299, "500 K": 0.303, "600 K": 0.305}, "vibrational_entropy_at_300_k_j_per_k_and_mole_of_atoms": 39.0, "zero_point_energy_mev_per_atom": 28.3}, "vibrations": {"method": "Our sums over the same harmonic r²SCAN+rVV10 modes and Allen–Feldman diffusivities of our DFT code, with the cells pooled. A participation ratio is 1 where all atoms share a mode's energy equally.", "known_error": "They weren't checked against measurements. In four cells of various glasses, VASP's wavenumbers agreed within about 5 cm⁻¹ (root mean square). So small a cell describes the lowest band poorly, and overstates a localised mode's participation ratio.", "columns": ["per cent of the modes", "their mean diffusivity in mm²/s", "per cent of the conductivity at 300 K", "their mean participation ratio at Γ", "per cent of the infrared intensity at Γ, by the Born charges of cells 4, 5 and 6"], "by_wavenumber_per_cm": {"0 to 50": [12.6, 0.341, 40.4, 0.37, 3.2], "50 to 100": [24.7, 0.178, 40.9, 0.43, 9.4], "100 to 150": [15.2, 0.074, 10.3, 0.3, 8.2], "150 to 200": [13.4, 0.023, 2.7, 0.15, 14.5], "200 to 250": [21.2, 0.027, 4.9, 0.17, 19.5], "250 to 300": [6.9, 0.012, 0.7, 0.08, 12.3], "300 to 350": [3.2, 0.004, 0.1, 0.03, 20.4], "350 to 400": [2.8, 0.003, 0.1, 0.03, 12.5], "400 to 450": [0.1, 0.0, 0.0, 0.03, 0.0]}}, "dielectric_response": {"method": "Perturbation theory in r²SCAN+rVV10 by our DFT code, on one shifted k-point, with the ions' part from the harmonic modes at Γ. One soft mode can dominate that part in a cell, so these are medians over cells 4, 5 and 6.", "known_error": "These weren't checked against measurements, and defect levels in a quenched cell's gap can inflate them. In 99 chalcogenide cells the electronic constant was a median 6% above that of a method in VASP, and the static one 9%. In cells 4, 5 and 6, the program warned that the k-points may be too few for this response.", "electronic_dielectric_constant": 14.9, "static_dielectric_constant": 20.8, "mean_born_charges_e": {"As": 0.0, "Ge": 2.02, "S": -2.35, "Te": -1.0}}, "run_times": ["r²SCAN+rVV10 relaxation, perturbation theory and Allen–Feldman sums in our DFT code, 3 runs (99 to 101 atoms): 651 to 854 s each on 16 vCPUs (AMD EPYC).", "r²SCAN+rVV10 relaxation, perturbation theory with a field and Allen–Feldman sums in our DFT code, 4 runs (99 to 101 atoms): 850 to 1,074 s each on 16 vCPUs (AMD EPYC)."]}